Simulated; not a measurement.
{"formula": "Zn2SnO4", "space_group": "Cmmm", "property": "point defect", "of": {"defect": "Sn on Zn's site"}, "method": {"name": "r²SCAN supercell at one k-point, searched from several starting structures in PBEsol, relaxed in VASP, given its energies by single points in our DFT code, corrected for its size, and set against HSE06's band edges", "program": "VASP 6.6.1 for the supercells' structures, with our DFT code for their energies, our DFT code for the band edges and the permittivity, and pydefect 0.10.1 for the correction", "known_error": "This sort of defect wasn't checked systematically, but donors' levels deeper than 0.1 eV were 0.4 eV from measured ones on average, and anion vacancies' 0.6 eV; formation energies were 0.5 eV off for Schottky and Frenkel pairs, nearly all in halides, and a like calculation of neutral oxygen vacancies was 0.8 eV off. All those tests but the oxygen vacancies' had VASP's energies for the supercells, and not our DFT code's. The cells weren't relaxed again in our DFT code, which would usually change the energies only slightly."}, "notes": ["Charges from +2 to 0 were calculated, in a supercell of 63 atoms whose images lie 9.5 Å apart. There, at one mean-value k-point, away from Γ, VASP relaxed twelve defect structures with PBEsol, and then, with r²SCAN, the best at each charge that the defect held. A relaxation stops, often at its first step in the second functional, once it is predicted to gain under 4 meV more in the first or 8 meV in the second, and that gain is counted. One that runs out of steps may have up to 50 meV left. The size correction (after Kumagai and Oba) uses a static permittivity of 9 to 41 by axis.", "The remaining notes are on the crystal's structure and ground state.", "The gap of an oxide of Zn, Cd, In or tetravalent Sn in r²SCAN is often half the real one."], "caution": "Some of these results are doubtful; see the notes after them.", "values": {"host_band_gap_eV": 2.48, "stable_charges": [2, 1, 0], "further_charges_may_be_stable": true, "transition_levels": [{"charges": "+2/+1", "above_valence_band_eV": 2.44, "below_conduction_band_eV": 0.05, "kind": "shallow donor"}, {"charges": "+1/0", "above_valence_band_eV": 2.47, "below_conduction_band_eV": 0.01, "kind": "shallow donor"}], "formation_energy_with_fermi_level_at_valence_band_top_eV": {"+2": -3.61, "+1": -1.17, "0": 1.3}, "formation_energy_with_fermi_level_in_mid_gap_eV": -1.12, "growth_for_these_energies": {"favours_the_defect": "most", "chemical_potentials_from_elements_at_0_K_eV": {"Sn": 0.0, "Zn": -0.47}, "in_equilibrium_with": ["the phases into which the crystal would decompose, in its place", "elemental Sn", "solid SnO₂ from the Materials Project", "solid ZnO from the Materials Project"]}, "opposite_growth": {"chemical_potentials_from_elements_at_0_K_eV": {"Sn": -3.41, "Zn": -2.17}, "in_equilibrium_with": ["the phases into which the crystal would decompose, in its place", "O₂ gas at 1000 K and 1 bar", "solid SnO₂ from the Materials Project", "solid ZnO from the Materials Project"], "adds_to_formation_energy_eV": 1.7}}, "structure": {"cell": {"a": 5.701, "b": 8.912, "c": 3.222}, "sites": [["Zn", "4i", 0, 0.163, 0], ["Sn", "2c", 0.5, 0, 0.5], ["O", "4g", 0.2533, 0, 0], ["O", "4j", 0, 0.2759, 0.5]], "relaxed_in": "r²SCAN", "starting_structure": "a guess, made by putting other elements into another crystal's structure, and relaxing or resizing it with learned potentials"}, "ground_state": {"method": "r²SCAN", "program": "our DFT code", "energy_above_hull_meV_per_atom": 51, "magnetic_order": "none"}, "notes_on_the_results": {"notes": ["Aligned by the mean electrostatic potential, HSE06's valence-band top lies 0.89 eV below r²SCAN's, and its conduction-band bottom 0.27 eV above r²SCAN's, whose gap is 1.33 eV with the supercell's settings. These values leave out spin–orbit coupling, which hardly changes the ground state's gap. Unless it is said below, a deep level stays put while those edges move, so its depth changes by that edge's shift.", "The formation energies and levels are from single points in our DFT code with r²SCAN, at the same k-point, on the structures that VASP relaxed: the perfect cell's and the defect's at charges of +2, +1 and 0. The elements' energies are our DFT code's too, as the chemical potentials are. The structures, the spins, the orbitals that decide which states count and the band masses are VASP's. So are r²SCAN's own gap and band edges above.", "The level (+2/+1) is shallow: no deeper state of its electron was found by a search that began in PBEsol, and a hydrogen-like model with a calculated band mass of 0.21 free-electron masses binds it by roughly 0.049 eV. The level (+1/0) is shallow: no deeper state of its electron was found by a search that began in PBEsol, and a hydrogen-like model with a calculated band mass of 0.21 free-electron masses binds it by roughly 0.012 eV.", "At a charge of +2, it has 4 O at 1.94 to 2.13 Å, where Zn had 4 O at 1.90 to 2.05 Å, and lies 0.3 Å off the site.", "These energies put the crystal 51 meV per atom above its competing phases of other formulas, so it is taken as level with them, which narrows the chemical potentials' range or fixes them.", "No run was made at a negative charge, since the search stops where PBEsol shows no level of the defect's own for more electrons, so such a state isn't ruled out.", "O₂ is taken as no richer than at 1000 K and 1 bar, and all else is at 0 K. With the Fermi level less than 1.80 eV above the valence-band top its energy is below zero, so it would form until it had pushed the Fermi level back. No growth is in equilibrium with so unstable a crystal. Its own atoms' chemical potentials are on average 0.05 eV higher than those that are used, and one element's may be many times that, which would shift the formation energies, but not the levels.", "Only the nearest neighbours are listed, so longer bonds may be left out. HSE06 often makes so wide a gap too narrow, by a few tenths of an eV or, in the widest, by over 2 eV, so levels may lie further from one edge or both than is given, and one just inside the true gap may be missed. The edges' error also passes into the formation energies of charged states, and of those with a shallow or localised carrier.", "The remaining notes are on the crystal's structure and ground state.", "Another structure of this formula, one from the Materials Project in space group Imma, lies 32 meV per atom below the crystal."]}, "run_times": {"this_property": ["Our DFT code, r²SCAN single point (7 atoms, 120 k-points): 4 s on 4 vCPUs (AMD EPYC).", "Our DFT code, HSE06 single point with band energies (7 atoms, 225 k-points, bands at 3 k-points): 39 s on 16 vCPUs (AMD EPYC).", "Our DFT code, r²SCAN single point with band energies (7 atoms, 250 k-points, bands at 4 k-points): 6 s on 4 vCPUs (AMD EPYC).", "Our DFT code, r²SCAN DFPT Γ-point phonons, permittivity and Born charges with their ground state (7 atoms, 288 k-points, further k-points of its own for the field's response): 37 s on 16 vCPUs (AMD EPYC).", "pydefect, finite-size charge corrections, 9 runs: 2 to 3 s each on 4 vCPUs (AMD EPYC), summing to 21 s.", "Our DFT code, r²SCAN single point, 4 runs (63 atoms, 1 k-point): from 12 s to 28 s (spin-polarised, charged cell) on 4 vCPUs (Intel Xeon), summing to 66 s.", "Its runs, timed or not, include those on the perfect crystal, and any on an element, but not those behind its hull of competing phases."]}}